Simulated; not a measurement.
{"reaction": "SiH(NMe2)3 → SiH2(NMe2)2 + MeN=CH2", "what": "β-Hydride elimination from NMe2 in tris(dimethylamino)silane (3DMAS), in the gas", "ligands": {"NMe2": "dimethylamido"}, "about": "Each species is calculated as one uncharged molecule in vacuum, in its lowest form found, whatever its form in a real solid, liquid or vapour. Molecules are chosen to fill series, and some have never been made.", "series": ["β-Hydride elimination from NMe2 in Si(NMe2)3Z, in the gas"], "method": {"program": "The DFT code, in Gaussian basis sets, with all electrons and scalar relativity (X2C).", "structures": "Shapes, conformers and spins were searched with the learned potential OrbMol-v2. The lowest few of each spin were then relaxed in PBE0-D3(BJ), which also gave the harmonic vibrations. That used x2c-TZVPPall on C and H, and the energies' basis on other atoms.", "energies": "Single points on those structures, each with a search for lower electronic states, in x2c-TZVPPall (quadruple zeta from K on) with added diffuse functions, and with no counterpoise correction. Open shells are unrestricted, and so is a singlet where that lowers it. Each species has the spin that is lowest in ωB97M-V, which is the main method. ωB97M(2) is a double hybrid.", "CCSD(T)": "On restricted Hartree–Fock orbitals, in x2c-TZVPPall, plus MP2's change on going to x2c-QZVPPall with added diffuse functions. Hf to Hg instead have cc-pwCVTZ-PP and cc-pwCVQZ-PP, with core potentials. The valence is correlated, with any shells just under it, and the rest is frozen. It isn't extrapolated to a complete basis.", "thermal_terms": "An ideal gas at 1 bar, of rigid rotors with PBE0-D3(BJ)'s unscaled harmonic vibrations. The entropy of modes under about 100 cm⁻¹ is damped by Grimme's formula. Only one conformer counts, so entropies and free energies of floppy molecules are rough. All the methods share these terms, and the spin–orbit shift.", "charges_and_bond_orders": "Intrinsic charges and spin populations come from the DFT code's own form of intrinsic atomic orbitals, and bond orders are Wiberg–Mayer indices in similar orbitals.", "spin_orbit_coupling": "Only degenerate radicals' first-order lowering is counted, from their PBE0 orbitals, or for a free atom from the DFT code's built-in PBE atom."}, "check_against_measurements": "This kind of step is unchecked, as the check had no such case. On 16 measured enthalpies of reductive elimination (of H2, CH4, SiH4 or a halogen, mostly from groups 13 and 14), ωB97M-V is off by a mean of 11 kJ/mol (3.7%), and passes the marks that were set beforehand.", "check_of_the_search": "Of 139 random reactions that were searched again, with 2.5 times the effort and other random starts, 0 of 263 species and 2 of 32 saddles came out over 4 kJ/mol lower. The largest fall in a barrier was 41 kJ/mol (13%). The reaction enthalpies moved by a mean of 0.1 kJ/mol (0.04%). That leaves out 1 whose repeat hadn't ended.", "products_less_reactants": {"enthalpy_at_298_K_kJ_per_mol": {"ωB97M-V": 166.4, "PBE0-D3(BJ)": 172.3, "r²SCAN-D4": 165.6, "ωB97M(2)": 164.5, "CCSD(T)": 161.0}, "agreement": "The 5 values agree on its sign. They span 11 kJ/mol, or 7% of ωB97M-V's.", "its_parts_kJ_per_mol": {"ωB97M-V electronic energy": 183.0, "spin–orbit shift": 0.0, "PBE0-D3(BJ) zero-point energy": -18.0, "heating to 298 K": 1.4}, "PBE0-D3(BJ)_entropy_at_298_K_J_per_mol_K": 179, "ωB97M-V_Gibbs_energy_at_1_bar_kJ_per_mol": {"298 K": 113, "500 K": 76, "700 K": 39}, "D3(BJ)_dispersion's_part_of_PBE0's_value_kJ_per_mol": 18.6}, "barrier": {"path": "One step, in the reactant's spin, in which a hydrogen moves from the ligand's β carbon to the centre, through a four-membered ring. No other mechanism was searched, and one may be faster.", "search": "It's the lowest found in 32 tries with the learned potential OrbMol-v2, refined in PBE0-D3(BJ). Only the potential's own saddle, which lies close by, was followed downhill to both sides.", "check_against_measurements": "This reaction counts as unchecked, as the check had too few cases like it. A check on 9 measured activation energies (of β-hydride elimination from alkyls of B, Al and Ga, and of the decay of SiH4, Si2H6 and GeH4) missed its marks, as only 5 gave a saddle in PBE0. With ωB97M-V added for such saddles, 9 of the same cases give one, and ωB97M-V is off by a mean of 10 kJ/mol (6.3%), and most on Si2H6, whose saddle lies under its products. Its changes between like molecules are 83% off, and too few are clear for a verdict.", "from_the_separate_reactants_to_the_saddle_without_tunnelling": {"enthalpy_at_298_K_kJ_per_mol": {"ωB97M-V": 312.9, "PBE0-D3(BJ)": 303.7, "r²SCAN-D4": 294.8, "ωB97M(2)": 313.4, "CCSD(T)": 311.9}, "agreement": "The 5 values agree on its sign. They span 19 kJ/mol, or 6% of ωB97M-V's.", "its_parts_kJ_per_mol": {"ωB97M-V electronic energy": 327.2, "spin–orbit shift": 0.0, "PBE0-D3(BJ) zero-point energy": -12.9, "heating to 298 K": -1.4}, "PBE0-D3(BJ)_entropy_at_298_K_J_per_mol_K": -3, "ωB97M-V_Gibbs_energy_at_1_bar_kJ_per_mol": {"298 K": 314, "500 K": 315, "700 K": 317}, "D3(BJ)_dispersion's_part_of_PBE0's_value_kJ_per_mol": -0.1}, "saddle_in_PBE0-D3(BJ)": {"imaginary_wavenumber_cm⁻¹": 603, "breaking": [{"bond": "C–H", "length_Å": 1.868, "order": 0.19}, {"bond": "Si–N", "length_Å": 1.967, "order": 0.42}], "forming": [{"bond": "Si–H", "length_Å": 1.654, "order": 0.45}], "moving_hydrogen's_intrinsic_charge_e": -0.26, "centre's_intrinsic_charge_e": 1.13, "atoms_Å": "Si 0.000 0.000 0.000; H 0.134 1.353 -0.645; C -1.386 -0.251 2.459; N -0.954 0.544 1.341; C -1.346 1.926 1.480; H -1.076 -1.288 2.328; H -2.480 -0.225 2.573; H -0.957 0.113 3.402; H -0.928 2.371 2.393; H -0.997 2.506 0.627; H -2.439 2.025 1.538; C -0.337 -0.993 -2.744; N -1.037 -0.723 -1.507; C -1.497 -1.714 -0.804; H -1.043 -1.272 -3.530; H 0.404 -1.793 -2.635; H 0.182 -0.089 -3.059; H -0.227 -1.542 0.554; H -2.161 -1.504 0.027; H -1.440 -2.753 -1.140; C 2.280 -1.682 0.162; N 1.656 -0.459 -0.266; C 2.517 0.303 -1.136; H 2.466 -2.369 -0.679; H 3.252 -1.479 0.629; H 1.649 -2.201 0.882; H 2.035 1.234 -1.428; H 3.460 0.551 -0.631; H 2.776 -0.255 -2.049"}}, "rates": {"method": "Transition-state theory for this one path, with no tunnelling or recrossing. It's capped where the step or its reverse would outrun the collisions of hard spheres 5 Å across. It's the forward rate alone, in the high-pressure limit, so a small molecule at a reactor's pressure can be far slower, and a surface far faster. The rates aren't checked against measurements, and an error of 10 kJ/mol changes one 8-fold at 300 °C. The methods share their entropies, whose error can be tenfold too, and isn't in the spread.", "200 °C": {"log10_of_the_rate_per_s": {"ωB97M-V": -21.8, "PBE0-D3(BJ)": -20.8, "r²SCAN-D4": -19.8, "ωB97M(2)": -21.8, "CCSD(T)": -21.7}, "spread_across_methods_in_powers_of_ten": 2.1, "in_ωB97M-V": {"set_by": "the saddle", "ΔH_kJ_per_mol": 312, "log10_of_the_prefactor_of_exp(−ΔH/RT)_per_s": 12.7}}, "300 °C": {"log10_of_the_rate_per_s": {"ωB97M-V": -15.7, "PBE0-D3(BJ)": -14.8, "r²SCAN-D4": -14.0, "ωB97M(2)": -15.7, "CCSD(T)": -15.6}, "spread_across_methods_in_powers_of_ten": 1.7, "in_ωB97M-V": {"set_by": "the saddle", "ΔH_kJ_per_mol": 312, "log10_of_the_prefactor_of_exp(−ΔH/RT)_per_s": 12.7}}, "400 °C": {"log10_of_the_rate_per_s": {"ωB97M-V": -11.4, "PBE0-D3(BJ)": -10.7, "r²SCAN-D4": -10.0, "ωB97M(2)": -11.4, "CCSD(T)": -11.3}, "spread_across_methods_in_powers_of_ten": 1.4, "in_ωB97M-V": {"set_by": "the saddle", "ΔH_kJ_per_mol": 312, "log10_of_the_prefactor_of_exp(−ΔH/RT)_per_s": 12.8}}}, "species": [{"species": "SiH(NMe2)3", "name": "tris(dimethylamino)silane (3DMAS)", "formula": "C6H19N3Si", "spin": "singlet", "starts_relaxed": {"by the learned potential": 32, "by DFT, until clearly higher": 3}, "in_PBE0-D3(BJ)": {"bonds_to_the_centre": [{"ligand": "H", "count": 1, "distances_Å": {"Si–H": 1.49}, "bond_order": 0.85, "relaxed_force_constant_N_per_m": 272, "ligand's_intrinsic_charge_e": -0.19}, {"ligand": "NMe2", "count": 3, "distances_Å": {"Si–N": 1.72}, "bond_order": 0.83, "relaxed_force_constant_N_per_m": 409, "ligand's_intrinsic_charge_e": -0.37}], "angles_degrees": {"H–Si–N": [104, 118], "N–Si–N": [106, 120]}, "centre's_charge_e": {"intrinsic": 1.27, "Bader": 3.05}, "dipole_moment_D": 0.65, "highest_filled_level_eV": -5.84, "orbital_gap_eV": 5.58, "zero_point_energy_kJ_per_mol": 676.4, "entropy_at_298_K_J_per_mol_K": 493, "strongest_harmonic_infrared_bands_[cm⁻¹,km/mol]": [[1024, 388], [1248, 169], [1331, 208], [2979, 543], [3016, 316]], "atoms_Å": "Si 0.000 0.000 0.000; H -1.024 0.821 -0.705; C -0.105 -2.627 0.868; N -0.744 -1.541 0.170; C -1.816 -1.969 -0.690; H -0.821 -3.164 1.503; H 0.692 -2.250 1.511; H 0.335 -3.361 0.178; H -1.476 -2.673 -1.464; H -2.604 -2.472 -0.115; H -2.267 -1.111 -1.192; C 1.424 1.523 1.830; N 0.462 0.478 1.583; C -0.320 0.158 2.751; H 0.942 2.440 2.196; H 2.155 1.215 2.589; H 1.965 1.768 0.916; H -1.063 -0.602 2.516; H -0.846 1.041 3.141; H 0.318 -0.223 3.560; C 1.340 0.556 -2.359; N 1.406 0.160 -0.977; C 2.662 -0.445 -0.613; H 2.116 1.296 -2.594; H 1.482 -0.294 -3.043; H 0.372 1.007 -2.580; H 2.868 -1.353 -1.198; H 3.498 0.248 -0.779; H 2.662 -0.717 0.443"}}, {"species": "SiH2(NMe2)2", "name": "bis(dimethylamino)silane", "formula": "C4H14N2Si", "spin": "singlet", "starts_relaxed": {"by the learned potential": 32, "by DFT, until clearly higher": 2}, "in_PBE0-D3(BJ)": {"bonds_to_the_centre": [{"ligand": "H", "count": 2, "distances_Å": {"Si–H": 1.493}, "bond_order": 0.88, "relaxed_force_constant_N_per_m": 268, "ligand's_intrinsic_charge_e": -0.18}, {"ligand": "NMe2", "count": 2, "distances_Å": {"Si–N": 1.713}, "bond_order": 0.87, "relaxed_force_constant_N_per_m": 427, "ligand's_intrinsic_charge_e": -0.35}], "angles_degrees": {"H–Si–H": [109], "H–Si–N": [103, 116], "N–Si–N": [110]}, "centre's_charge_e": {"intrinsic": 1.05, "Bader": 2.95}, "dipole_moment_D": 0.87, "highest_filled_level_eV": -6.24, "orbital_gap_eV": 6.02, "zero_point_energy_kJ_per_mol": 479.2, "entropy_at_298_K_J_per_mol_K": 412, "strongest_harmonic_infrared_bands_[cm⁻¹,km/mol]": [[916, 303], [1028, 189], [2161, 188], [2984, 393], [3022, 185]], "atoms_Å": "Si 0.000 0.000 0.000; H -1.161 -0.906 -0.244; H -0.040 1.107 -1.000; C 2.685 -0.578 0.168; N 1.348 -1.052 -0.088; C 1.298 -2.361 -0.685; H 2.652 0.399 0.652; H 3.223 -1.263 0.835; H 3.275 -0.484 -0.754; H 1.792 -3.102 -0.045; H 0.263 -2.674 -0.826; H 1.795 -2.391 -1.665; C -0.369 2.203 1.655; N 0.015 0.824 1.501; C 0.128 0.107 2.746; H 0.354 2.742 2.279; H -0.408 2.696 0.683; H -1.355 2.310 2.127; H 0.457 -0.917 2.563; H -0.825 0.070 3.291; H 0.866 0.581 3.406"}}, {"species": "MeN=CH2", "name": "N-methylmethanimine", "formula": "C2H5N", "smiles": "C=NC", "spin": "singlet"}], "run_times": ["search over shapes, conformers and spins, with the learned potential OrbMol-v2, 3 runs (8 to 29 atoms): 23 to 107 s each on 4 vCPUs (AMD EPYC).", "PBE0-D3(BJ) relaxations and vibrations, in the DFT code (29 atoms): 75 s on 16 vCPUs (AMD EPYC).", "single points in four functionals, with PBE0's charges and bond orders, in the DFT code, 2 runs (29 atoms): 69 to 77 s each on 16 vCPUs (AMD EPYC).", "PBE0-D3(BJ) relaxations and vibrations, in the DFT code (21 atoms): 66 s on 8 vCPUs (AMD EPYC).", "single points in four functionals, with PBE0's charges and bond orders, in the DFT code (21 atoms): 60 s on 8 vCPUs (AMD EPYC).", "PBE0-D3(BJ) relaxations and vibrations, in the DFT code (8 atoms): 34 s on 4 vCPUs (AMD EPYC).", "single points in four functionals, with PBE0's charges and bond orders, in the DFT code (8 atoms): 23 s on 4 vCPUs (AMD EPYC).", "CCSD(T) in a triple-zeta basis, and MP2 in a quadruple-zeta one, in the DFT code (29 atoms): 32 s on one H200.", "CCSD(T) in a triple-zeta basis, and MP2 in a quadruple-zeta one, in the DFT code (21 atoms): 184 s on 16 vCPUs (AMD EPYC).", "CCSD(T) in a triple-zeta basis, and MP2 in a quadruple-zeta one, in the DFT code (8 atoms): 6 s on 8 vCPUs (AMD EPYC).", "search for the saddle point, with the learned potential OrbMol-v2 (29 atoms): 699 s on 4 vCPUs (AMD EPYC).", "PBE0-D3(BJ) saddle search and vibrations, in the DFT code (29 atoms): 58 s on 16 vCPUs (AMD EPYC).", "CCSD(T) in a triple-zeta basis, and MP2 in a quadruple-zeta one, in the DFT code (29 atoms): 40 s on one H100."]}